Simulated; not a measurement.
{"formula": "CuCr2Se4", "space_group": "Fd-3m", "property": "optical response and colour of a metal", "method": {"name": "r²SCAN", "program": "dft", "known_error": "In our tests on 21 metals, its reflectance near 633 nm missed the measured one by 4 percentage points in the median, but by 19 to 28 in copper, TiN and AuAl₂, and in an earlier test by 38 in VN."}, "notes": ["The spectrum is that of independent particles, without local fields or spin–orbit coupling. The free electrons' damping isn't calculated, but taken as 0.1 eV. The transitions between bands are smeared by 0.1 eV, and their lifetimes, which would smooth peaks and dips, are left out.", "A reflectance is a flat surface's at normal incidence, and the colour is that of its mirror reflection in daylight. They and ε are means over polarisations. The film is free-standing and has that mean ε, and the sunlight is AM1.5G. The sphere is far smaller than the wavelength, and a value for a range is a mean over photon energy. The dip is the lowest clear local minimum from 390 to 750 nm, and its place is only rough.", "These are the figures of the magnetic order that is given, and can change much with that order. The plasma energy and colour can be far off if the moments are false.", "The lowest plasmon is taken as the first energy at which ε₁ rises through zero with an ε₂ under 2, or under 5 if that zero is sharp. The strongest peak of energy loss can lie far higher.", "The remaining notes are on the crystal's structure and ground state.", "Without a U, r²SCAN can turn an insulating sulfide or selenide with moments into a metal, as r²SCAN did GaV₄S₈ in our tests, though most such metals had no gap in HSE06 either.", "r²SCAN can give a metal moments that are too large, or that the real one lacks, and can choose the wrong order."], "structure": {"origin_choice": 2, "cell": {"a": 10.375}, "sites": [["Cu", "8a", 0.125, 0.125, 0.125], ["Cr", "16d", 0.5, 0.5, 0.5], ["Se", "32e", 0.2571, 0.2571, 0.2571]], "relaxed_in": "r²SCAN", "starting_structure": "a measured one from the Crystallography Open Database"}, "values": {"unscreened_plasma_energy_of_free_electrons_eV": 2.05, "lowest_plasmon_eV": 1.12, "interband_onset_eV": null, "width_of_clear_window_above_plasmon_eV": 0.0, "reflectance_percent": {"450 nm": 35, "550 nm": 34, "633 nm": 34, "650 nm": 34}, "permittivity_at_633_nm": {"ε1": 9.0, "ε2": 8.5}, "dip_in_reflectance": {"wavelength_nm": 420, "reflectance_percent": 32}, "interband_ε2": {"0.5 eV": 31, "0.75 eV": 25, "1 eV": 5.1, "1.25 eV": 3.1, "1.5 eV": 4.3, "2 eV": 8.4, "3 eV": 8.6, "5 eV": 8.5}, "colour_CIELAB": {"L*": 65, "a*": -1, "b*": -1, "C*": 2}, "sunlight_absorbed_by_an_opaque_piece_percent": 64, "daylight_through_a_10_nm_film_percent": 43, "absorption_of_a_small_sphere_in_water_um2_per_um3": {"400 to 700 nm": 11, "700 to 1350 nm": 8.9}, "mean_interband_ε2_from_800_to_2500_nm": 13}, "ground_state": {"method": "r²SCAN", "program": "dft", "energy_above_hull_meV_per_atom": 0, "magnetic_order": "ferromagnetic"}, "notes_on_the_results": {"notes": ["The mean ε₁ first rises through zero at 0.33 eV, but with an ε₂ of 41 that is too damped to count as a plasmon. The lowest zero that is sharp, or has little loss, is the plasmon at 1.12 eV.", "Up to 8 eV, the mean ε₂ of the transitions between bands has local peaks of 13 at 3.2 eV and 8.6 at 5.0 eV. It is already over 1 at 0.3 eV, the lowest energy that is looked at, so no onset is given. It is over 1 at the plasmon, so no clear window, in which it would stay under 1, opens there.", "Between 0.5 and 5 eV, a small sphere of it in water absorbs with its most prominent peak at 1.06 eV, where its cross-section for each volume is 29 μm² per μm³ and ε is −2.7 + 3.7i. By 5 eV that cross-section has risen further, to 42. The sphere's plasmon needs ε₁ near −3.5 and a small ε₂."]}, "run_times": {"this_property": ["r²SCAN single point with independent-particle optics (14 atoms, 7×7×7 k-mesh, 101 empty bands, spin-polarised): 46 min on 4 vCPUs (AMD EPYC)."]}}